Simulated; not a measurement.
{"formula": "InSe", "space_group": "P6_3/mmc", "property": "self-trapping of a carrier as a small polaron", "of": {"carrier": "electron"}, "method": {"name": "r²SCAN+rVV10 supercell at one k-point, searched from several distortions in PBEsol, with the carrier's self-interaction avoided by taking its energy from an orbital of the distorted, neutral cell and its forces from a run with a twentieth of it, and corrected for the cell's size", "program": "VASP 6.6.1, with our DFT code for the permittivities, and pydefect 0.10.1 for the correction", "known_error": "In 34 cases in oxides and halides, of which only three were free holes, it agreed with measurement on whether a carrier traps itself."}, "notes": ["A starting distortion around a single atom was calculated for In, and for no other element."], "caution": "The crystal's structure or ground state is in some doubt; see the notes after the results.", "structure": {"cell": {"a": 4.017, "c": 16.931}, "sites": [["In", "4f", "1/3", "2/3", 0.1677], ["Se", "4f", "1/3", "2/3", 0.5928]], "relaxed_in": "r²SCAN+rVV10", "starting_structure": "a calculated one from the Materials Project"}, "values": {"trapping_energy_eV": 0.0}, "ground_state": {"method": "r²SCAN+rVV10", "program": "our DFT code", "energy_above_hull_meV_per_atom": 0, "magnetic_order": "none"}, "notes_on_the_results": {"notes": ["The supercell has 56 atoms, and its images lie 10.6 Å apart. In that cell, at one mean-value k-point, away from Γ, VASP relaxed four starting distortions with PBEsol, in which none bound the electron, and then the likeliest of them with r²SCAN+rVV10. In r²SCAN+rVV10, at that k-point, the undistorted cell's lowest empty orbital is 55% on In and 45% on Se, counting only what lies within spheres about the atoms, which would miss much of it if it is s-like.", "No self-trapped electron was found. Held on and around one In (one with 1 In and 3 Se neighbours), it costs 0.77 eV more than a free electron at the conduction-band bottom, and is on the verge of spreading out. So the trapping energy is given as 0. A large polaron, wider than the cell, isn't ruled out.", "The remaining notes are on the crystal's structure and ground state.", "At its size, the gap in r²SCAN+rVV10 is typically 20 to 40% too narrow, by our tests, and can be under half the real one."]}, "run_times": {"this_property": ["Our DFT code, r²SCAN single point, 2 runs (8 atoms): 5 s (72 k-points) and 9 s (243 k-points) on 4 vCPUs (Intel Xeon 6975P-C).", "Our DFT code, r²SCAN single point with band energies, 2 runs (8 atoms, 128 k-points): 8 s (bands at 3 k-points) and 9 s (bands at 78 k-points) on 4 vCPUs.", "Our DFT code, r²SCAN DFPT Γ-point phonons, permittivity and Born charges with their ground state (8 atoms, 128 k-points, 128-point k-mesh for the density and further k-points of its own for the field's response): 24 s on 16 vCPUs (AMD EPYC).", "pydefect, finite-size charge corrections: 5 s on 4 vCPUs (AMD EPYC)."]}}